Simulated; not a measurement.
{"formula": "Ce2SeBr2", "space_group": "R-3m", "property": "magnetic ordering temperature, exchange couplings and magnons", "method": {"name": "r²SCAN linear response, with a classical Monte Carlo", "program": "The DFT code and UppASD 6.0.2", "known_error": "Our tests had too few crystals with such spins to give its error, but a weak ferromagnet's temperature can be over ten times too high."}, "notes": ["These values belong to the calculated collinear order, which may well not be the real one, and another order would have others.", "The spins are turned slightly, with all the electrons free to relax, and the energy is mapped on E = −Σ J e·e over pairs of unit vectors, so a positive J favours parallel spins.", "The response is on a k-mesh of 576 points, with 62 empty bands and a smearing of 0.1 eV.", "The Curie–Weiss temperature is much rougher than an ordering temperature, and can have the wrong sign where couplings compete.", "The remaining notes are on the crystal's structure and ground state.", "r²SCAN leaves the 4f electron of trivalent Ce at the Fermi level, which can make an insulator a metal. A partly filled 4f shell has several states in r²SCAN, and a calculation can end in one that is up to 0.1 eV per atom above the lowest.", "Without a U, r²SCAN+rVV10 can turn an insulating oxide or halide with moments into a metal.", "r²SCAN+rVV10 can give a metal moments that are too large, or that the real one lacks, and can choose the wrong order."], "caution": "Some of these results are doubtful; see the notes after them.", "values": {"curie_temperature_K": null}, "structure": {"cell": {"a": 4.21, "c": 30.079}, "sites": [["Ce", "6c", 0, 0, 0.3887], ["Se", "3a", 0, 0, 0], ["Br", "6c", 0, 0, 0.2168]], "relaxed_in": "r²SCAN+rVV10", "starting_structure": "a calculated one from the Alexandria database"}, "ground_state": {"method": "r²SCAN+rVV10", "program": "dft", "energy_above_hull_meV_per_atom": 0, "magnetic_order": "ferromagnetic", "kind_of_order_is_decided_in_this_method": false}, "notes_on_the_results": {"notes": ["Because of the f moments of Ce, none of the figures below is given as a value.", "An oxide or a halide without a gap is often a false metal, whose couplings can be far from the real crystal's.", "In this calculation it is a metal. Its spins are Ce 1.22 μB, with what they induce around them. Spin–orbit coupling is left out, and the functional describes the f moments of Ce badly, so what follows may be far from the truth.", "The chief couplings in meV, each with the first atom's number of such neighbours: Ce–Ce +1.20 (1 at 4.12 Å), +0.49 (2 at 4.12 Å), +2.37 (4 at 4.21 Å), +0.45 (2 at 4.21 Å), −0.99 (1 at 5.89 Å), +0.49 (2 at 5.89 Å), −0.38 (4 at 7.24 Å), −0.16 (2 at 7.24 Å), −0.26 (4 at 8.42 Å), −0.10 (2 at 8.42 Å), −0.53 (4 at 9.37 Å), +0.05 (2 at 9.37 Å), +0.19 (4 at 11.14 Å), +0.07 (4 at 11.14 Å), −0.01 (10 at 11.14 Å). They are chosen by strength, number and nearness, and the strongest left out is Ce–Ce +0.22 (2 at 11.10 Å), −0.08 (2 at 11.10 Å), +0.03 (2 at 11.10 Å).", "All of one atom's couplings add up to: Ce +8.01 meV. The model fades them out between 7 and 14 Å, and each sum is of the faded ones, though the chief couplings are given whole. Pairs that the crystal's symmetry relates have different couplings in this order, which no Heisenberg model on a rigid lattice would give. One cause may be that the order strains the cell, so that the pairs' lengths differ from those listed by up to 0.07 Å. The couplings are therefore averaged, and then add up to: Ce +8.01 meV.", "Cooled in UppASD, the model ends in a spiral or canted state, 1.0 meV per spin below this order. That gain is 20.7% of the cooled state's energy. In that state the Ce–Ce pairs at 4.12 Å that are parallel in this order have a mean cosine of −1.00, and the Ce–Ce pairs at 7.24 Å that are parallel in this order have a mean cosine of −1.00. That is for the averaged couplings. With those that were calculated, a small turn lowers this order's energy markedly, so a canted state or another order may lie lower.", "In a classical Monte Carlo (UppASD) the cooled state orders at 23 K, against 39 K in mean field. That state isn't the collinear order that was calculated. Couplings from small turns may not hold so far from the calculated order, so they suggest only that turning some spins would lower it. In one direction its order has next to no stiffness, since its layers or chains are hardly coupled or since couplings cancel, and a lone layer or chain of such spins never quite orders. So the Monte Carlo's figure is only an estimate: the temperature at which the order spreads across the finite sample that was simulated, or across one of its layers. Whether and where the real crystal orders would depend on its anisotropy and on quantum fluctuations, which are left out. The Curie–Weiss temperature is +31 K.", "The remaining notes are on the crystal's structure and ground state.", "A distortion to a lower symmetry strains the crystal by up to 0.8%, which is averaged out in the structure that is given."]}, "run_times": {"this_property": ["r²SCAN single point (5 atoms, 96 k-points, spin-polarised, light settings): 73 s on 4 vCPUs (Intel Xeon).", "r²SCAN single point with exchange couplings (5 atoms, 576 k-points, spin-polarised): 14 min on 16 vCPUs (AMD EPYC).", "UppASD, classical Heisenberg Monte Carlo temperature scan with the model's ground state (2 spins and 148 couplings per cell, supercells of some thousands of spins): 45 s on 16 vCPUs (AMD EPYC).", "Together these used 4.1 vCPU-hours."]}}